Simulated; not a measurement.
{"formula": "V2O3", "space_group": "C2/c", "property": "surface energy and band edges", "of": {"face": "(1 0 0)", "termination": "O, with V at 0.41 Å beneath it as cut"}, "method": {"name": "r²SCAN+U (U = 1 eV on V) on a slab, with HSE06 for the band edges that are marked so", "program": "dft", "known_error": "Magnets with a gap are untested, and on ten faces of other crystals ionisation energies were on average 0.8 eV too low in r²SCAN and 0.4 eV off in HSE06, and up to 1.7 and 1.1 too low. No slab in those tests had a U."}, "notes": ["The slab was started in the crystal's magnetic order, and no other was tried at the face.", "The moments are sizes, for each element's outermost atoms, however deep those lie. Each is within a sphere whose radius is about 0.4 of its atom's shortest bond, so a change in that bond at the face changes the value by that alone.", "The cut breaks 14.2 V–O (1.97 Å) bonds per nm², for the two new faces together.", "The slab is bare and stoichiometric. A learned potential (PET-OMat) chose its cut and starting positions, from which r²SCAN+U relaxed it, with its middle held. A reconstruction may have been missed.", "The remaining notes are on the crystal's structure and ground state.", "In our tests on oxides, the gap in r²SCAN with a U missed measured ones by 0.5 eV on average, and was about as often too wide as too narrow.", "r²SCAN+U can choose the wrong magnetic order, or give one to a crystal that really has none."], "caution": "Some of these results are doubtful; see the notes after them.", "structure": {"cell": {"a": 8.631, "b": 5.074, "c": 5.545, "beta": 123.34}, "sites": [["V", "8f", 0.0955, 0.2469, 0.0482], ["O", "4e", 0, 0.0696, 0.25], ["O", "8f", 0.1527, 0.4, 0.7579]], "relaxed_in": "r²SCAN+U (U = 1 eV on V)", "starting_structure": "a measured one from the Crystallography Open Database", "slab": {"atoms": 60, "thickness_A": 21.6, "surface_cell": {"a": 5.07, "b": 5.54, "gamma": 90.0}}}, "values": {"surface_energy_J_per_m2": 1.33, "ionisation_energy_eV": 4.22, "electron_affinity_eV": 3.45, "ionisation_energy_hse06_eV": 4.99, "electron_affinity_hse06_eV": 2.88, "gap_at_face_eV": 0.77, "tensile_surface_stress_averaged_over_directions_N_per_m": 1.8, "outer_atoms_move_out_from_slab_middle_A": {"O": -0.05}, "moment_within_spheres_of_topmost_atoms_μB": {"V": 1.43}, "their_moment_within_spheres_in_the_crystal_μB": {"V": 1.46}}, "ground_state": {"method": "r²SCAN+U", "program": "dft", "energy_above_hull_meV_per_atom": 0, "magnetic_order": "antiferromagnetic", "kind_of_order_is_decided_in_this_method": false}, "notes_on_the_results": {"notes": ["In HSE06 the crystal and the slab may have their open shells in different states, so its band edges are less sure.", "In the slab's middle, the orbitals that have a U started from the crystal's own filling. Near its faces they went on from a thinner slab's, which had started from that too. The free atoms were slightly shaken. Some or all of the outer V ions ended in another filling than the crystal's. The outer ions' other fillings weren't searched, and one may lie lower.", "The remaining notes are on the crystal's structure and ground state.", "The magnetic order is undecided, since the states that were compared may fill their orbitals differently.", "Against the structure on which the magnetic orders were first compared, the lowest one's relaxation strains the crystal by up to 2.5% and shifts atoms by up to 0.07 Å."]}, "run_times": {"this_property": ["The learned potential PET-OMat, first guess at the structure, which DFT may not use (20 atoms): 10 s on 4 vCPUs (Intel Xeon).", "The learned potential PET-OMat, screening and relaxations of candidate slabs, 4 runs: from 50 s (at most 96 atoms, 1 face) to 7.7 min (at most 200 atoms, 7 faces) on 16 vCPUs, summing to 12 min.", "r²SCAN+U relaxation in a fixed cell, with its SCF unconverged, 3 runs (spin-polarised, cell with vacuum): from 6.5 min (40 atoms, 20 k-points) to 24 min (60 atoms, 15 k-points, 2 steps) on 16 vCPUs (AMD EPYC), summing to 42 min.", "r²SCAN+U relaxation in a fixed cell, 2 runs (spin-polarised, cell with vacuum): 16 min (40 atoms, 20 k-points, 7 steps) and 1.9 h (60 atoms, 12 k-points, 9 steps) on 32 vCPUs (AMD EPYC).", "r²SCAN+U relaxation in a fixed cell, 3 runs (spin-polarised): from 5.4 min (20 atoms, 180 k-points, 4 steps) to 20 min (60 atoms, 20 k-points, cell with vacuum, 5 steps) on 16 vCPUs (AMD EPYC), summing to 34 min.", "r²SCAN+U single point, 6 runs (spin-polarised): from 31 s (20 atoms, 160 k-points) to 7.8 min (60 atoms, 36 k-points, cell with vacuum) on 16 vCPUs, summing to 23 min.", "r²SCAN+U relaxation in a fixed cell, unfinished (60 atoms, 15 k-points, spin-polarised, cell with vacuum): 5.0 h on 32 vCPUs (AMD EPYC).", "r²SCAN+U single point with band energies, 2 runs (spin-polarised): 47 s (20 atoms, 96 k-points, bands at 1 k-point) and 17 min (60 atoms, 36 k-points, bands at 38 k-points, cell with vacuum) on 16 vCPUs (AMD EPYC).", "r²SCAN+U single point with band energies (20 atoms, 32 k-points, bands at 1 k-point, spin-polarised): 40 s on 4 vCPUs (AMD EPYC).", "HSE06 single point with band energies (20 atoms, 32 k-points, bands at 4 k-points, spin-polarised): 5.5 min on 16 vCPUs (Intel Xeon).", "HSE06 single point (40 atoms, 12 k-points, spin-polarised, cell with vacuum): 81 min on 16 vCPUs (AMD EPYC).", "Together these used 287 vCPU-hours.", "These runs were for 3 cuts of its faces together."]}}